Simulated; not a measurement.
{"formula": "Li2AlO(BO3)", "space_group": "P2_1/c", "property": "elastic stiffness", "method": {"name": "r²SCAN, from the stresses under strains of about 1% with the atoms relaxed, at 0 K", "program": "dft", "known_error": "In our tests of r²SCAN on semiconductors and insulators without moments, the bulk modulus was typically 6% from the measured one (167 crystals), and the shear modulus 4%, mostly too high (57)."}, "notes": ["The constants are the independent ones, in Voigt's notation, with x along a and y in the plane of a and b.", "The first three moduli are a polycrystal's, as Hill's means of Reuss's and Voigt's bounds, and they give the sound speeds and the Debye temperature. The hydrostatic bulk modulus is a single crystal's, in the limit of zero pressure. The minimum conductivity is Cahill's estimate of what vibrations alone would carry in the same solid fully disordered, at high temperature, and isn't the crystal's.", "An elastically stable crystal can still have unstable vibrations.", "The remaining notes are on the crystal's structure and ground state.", "The gap in r²SCAN is typically 20 to 30% too narrow, by our tests."], "caution": "Some of these results are doubtful; see the notes after them.", "values": {"bulk_modulus_GPa": 75.3, "shear_modulus_GPa": 38.9, "young_modulus_GPa": 99.5, "poisson_ratio": 0.28, "elastically_stable": true, "elastic_constants_GPa": {"C11": 93.7, "C12": 66.8, "C13": 66.9, "C22": 159, "C23": 58.5, "C33": 147, "C44": 50.1, "C55": 55.8, "C66": 46.6, "C15": 35.8, "C25": 4.4, "C35": 37.3, "C46": -2.3}, "density_g_per_cm3": 2.37, "hydrostatic_bulk_modulus_GPa": 63.4, "bulk_modulus_bounds_GPa": [63.4, 87.1], "shear_modulus_bounds_GPa": [33.4, 44.3], "universal_anisotropy_index": 2.0, "bulk_over_shear_modulus": 1.94, "young_moduli_along_x_y_z_GPa": [40.8, 98.0, 93.2], "linear_compressibilities_along_x_y_z_per_TPa": [11.4, 0.28, 4.04], "longitudinal_sound_speed_km_per_s": 7.32, "transverse_sound_speed_km_per_s": 4.05, "mean_sound_speed_km_per_s": 4.51, "debye_temperature_K": 621, "minimum_lattice_thermal_conductivity_W_per_m_K": 1.8}, "structure": {"cell": {"a": 6.282, "b": 5.049, "c": 10.27, "beta": 95.79}, "sites": [["Li", "4e", 0.1061, 0.1368, 0.2882], ["Li", "4e", 0.2257, 0.1714, 0.5721], ["Al", "4e", 0.4988, 0.6489, 0.658], ["B", "4e", 0.2013, 0.6773, 0.4409], ["O", "4e", 0.0505, 0.7022, 0.8598], ["O", "4e", 0.2642, 0.087, 0.9206], ["O", "4e", 0.3026, 0.6942, 0.0495], ["O", "4e", 0.3992, 0.1441, 0.2157]], "relaxed_in": "r²SCAN", "starting_structure": "a measured one from the Crystallography Open Database"}, "ground_state": {"method": "r²SCAN", "program": "dft", "energy_above_hull_meV_per_atom": 13, "magnetic_order": "none"}, "notes_on_the_results": {"notes": ["The crystal is so anisotropic that its polycrystal's bulk modulus, and what follows from that, is only a rough guide."]}, "run_times": {"this_property": ["r²SCAN relaxation in a fixed cell for the elastic constants, 9 runs (32 atoms, 60 k-points): from 11 s (2 steps) to 28 s (6 steps) on 16 vCPUs (AMD EPYC), summing to 3.1 min."]}}